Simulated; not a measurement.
{"material": "amorphous Sn₇₇In₁₁Ga₆Zn₆ oxide", "family": "amorphous oxide semiconductors", "design": {"base": "Sn", "second": "Ga", "second_percent": 6, "third": "In", "third_percent": 11, "fourth": "Zn", "fourth_percent": 6}, "nominal_atomic_percent": {"Ga": 2.1, "In": 3.85, "O": 64.97, "Sn": 26.97, "Zn": 2.1}, "method": "The learned potential PET-MAD-S 1.6 cooled 6 melts of about 100 atoms (starting temperature 3300 to 3600 K) at 73 to 230 K/ps, with its pressure corrected to DFT's, to 45% of their starting temperature, and then to 300 K in a few ps. r²SCAN+rVV10 then relaxed each glass's atoms and volume at 0 K. Springs kept the hot anions from pairing. So fast a quench leaves more disorder than a real glass has, and the composition may really crystallise or unmix. VASP then calculated the cells in r²SCAN+rVV10 at one k-point, without spin. A cell counts as relaxed if no force is over 0.15 eV/Å. A learned potential proposes how the ions follow a strain or a field, and directions in which it slides are pinned. That can leave one cell's modulus a fifth too high. The moduli are Voigt's averages, an upper bound. Neighbours are counted within 1.32 times the cation's usual distance to its three nearest anions, and their means are over the cations. The mean bond length averages each kind of bond's median. The formation energy is from the elements' crystals and molecules, whose runs had their own cutoff and k-meshes, with no correction. The electrons' responses are plain r²SCAN's. ε∞ is from our DFT code, by perturbation theory on a 3×3×3 mesh, with the cells as VASP had relaxed them. The ions' part of κ is VASP's, with Born charges from a finite field at one k-point. The spectrum is VASP's, of independent electrons on a 3×3×3 mesh, with the empty bands raised by HSE06's shift. Tauc's line is fitted where α is 30,000 to 200,000 per cm, and no gap is given where it ends well below the cells' lowest transitions. The index is at 633 nm, from our DFT code's ε∞, with that spectrum's dispersion.", "check_against_measurements": {"summary": "Against measurements on dense films and bulk glasses of oxides and oxynitrides, this method's mean error, and its root-mean-square error in a change, were: density 1% low and 5% (45 cases); Young's modulus 18% low and 21% (29 cases); index 1% high and 3% (34 cases); dielectric constant κ 3% low and 37% (76 cases); Tauc gap 13% low and 23% (31 cases, and 1 with no value). Over amorphous materials of all sorts, they were 1% high and 2% for 50 bond lengths, and 1% high and 13% for 53 coordination numbers. No formation energy or thermal conductivity was compared. Those cases had ε∞ from VASP's finite field at one k-point, so the index and κ with our DFT code's ε∞ haven't been compared with measurements.", "properties": {"density": {"bar": "met", "least_change_taken_as_resolved": "12%"}, "Young's modulus": {"bar": "missed, with an error in a change of 21% (23% among films), against a bar of 11% and 64% for predicting no change", "least_change_taken_as_resolved": "26%"}, "refractive index": {"bar": "missed, with an error in a change of 4.1% among films, against a bar of 3.5% and 19% for predicting no change", "least_change_taken_as_resolved": "7%"}, "dielectric constant κ": {"bar": "missed, with an error in a change of 37% (45% among films), against a bar of 15% and 90% for predicting no change", "least_change_taken_as_resolved": "57%"}, "mean bond length": {"bar": "missed, with an error in a change of 2.7% among films, against a bar of 2% and 22% for predicting no change", "least_change_taken_as_resolved": "4%"}, "mean coordination number": {"bar": "missed, with an error in a change of 13% (15% among films), against a bar of 10% and 69% for predicting no change", "least_change_taken_as_resolved": "17%"}}}, "density_g_per_cm3": {"mean": 6.504, "standard_error": 0.066, "cells": 6}, "youngs_modulus_gpa": {"mean": 121.191, "standard_error": 6.461, "cells": 5}, "refractive_index": {"mean": 2.122, "standard_error": 0.016, "cells": 4}, "static_dielectric_constant": {"mean": 14.924, "standard_error": 0.54, "cells": 4}, "tauc_gap_ev": {"mean": 2.257, "standard_error": 0.052, "cells": 4}, "mean_coordination": {"mean": 5.743, "standard_error": 0.035, "cells": 6}, "mean_bond_length_angstrom": {"mean": 2.068, "standard_error": 0.002, "cells": 6}, "formation_energy_ev_per_atom": {"mean": -1.749, "standard_error": 0.006, "cells": 6}, "reuss_lower_bound_on_youngs_modulus_gpa": 109.905, "neighbours": {"Ga": {"O": {"number": 4.692, "median_distance_angstrom": 1.903}}, "In": {"O": {"number": 5.826, "median_distance_angstrom": 2.17}}, "O": {"Ga": {"number": 0.156, "median_distance_angstrom": 1.903}, "In": {"number": 0.344, "median_distance_angstrom": 2.17}, "Sn": {"number": 2.454, "median_distance_angstrom": 2.068}, "Zn": {"number": 0.138, "median_distance_angstrom": 2.014}}, "Sn": {"O": {"number": 5.907, "median_distance_angstrom": 2.068}}, "Zn": {"O": {"number": 4.5, "median_distance_angstrom": 2.014}}}, "spectrum": {"note": "Near and below the gap it includes the defect states that so fast a quench leaves.", "photon_energy_ev": [1.3, 1.8, 2.3, 2.8, 3.3, 3.8, 4.3, 4.8, 5.3], "epsilon_2": [0.0, 0.026, 0.081, 0.193, 0.46, 0.776, 1.052, 1.287, 1.525]}, "notes_on_the_results": {"remarks": ["1 of the 6 melts showed Bragg peaks at first, and ended amorphous only when cooled again, faster.", "Cell 2 gave no elastic constants. They came out unstable, which this method's noise can cause.", "HSE06's highest filled and lowest empty levels at Γ, which may be a defect's, lie 1.70, 2.18, 2.28, 2.32 eV apart in the cells. It puts the six levels on each side of the gap 1.13 eV further apart, on average, than r²SCAN does.", "Tauc's line is fitted to the cells' mean r²SCAN spectrum of independent electrons, raised by that much, where α is 30,000 to 200,000 cm⁻¹. α first reaches 10,000 cm⁻¹ at 2.80 eV and 100,000 cm⁻¹ at 4.30 eV, in the mean spectrum without one cell whose r²SCAN gap is under 1 eV and under half of the widest cell's.", "The cells' own indices are 2.145, 2.153, 2.084, 2.106, and those cells' mean density is 6.477 g/cm³."]}, "run_times": ["r²SCAN response to a field in our DFT code, 4 runs (100 atoms): 28 to 37 s each on one H100."]}